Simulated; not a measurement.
{"formula": "Ag3TeSe3Cl", "space_group": "R3m", "property": "spin–orbit splittings at the band edges", "method": {"name": "r²SCAN with spin–orbit coupling", "program": "dft", "known_error": "In our tests on 11 semiconductors with no atom heavier than tellurium, r²SCAN's split-off energies were typically 5% under the measured ones (in Carrier and Wei, arXiv:cond-mat/0403409), while its gaps are usually too narrow, and its spin splittings have had only one test against measurement (Sakano et al., arXiv:1205.3005)."}, "notes": ["The bands, and so the gap, were made self-consistent with spin–orbit coupling, with no atom moved.", "Coordinates of k are in the reciprocal axes of the conventional cell.", "The remaining notes are on the crystal's structure and ground state.", "r²SCAN+rVV10 puts Cu's and Ag's filled d levels too high, so such a compound's gap is typically 0.6 to 1.1 eV too narrow, and can close."], "values": {"r²SCAN_gap_without_the_coupling_eV": 1.22, "r²SCAN_gap_with_the_coupling_eV": 1.16, "valence_top_at": "zone-boundary point k = (0, 0, 1.5)", "conduction_bottom_at": "near k = (0.02, 0.02, 0)", "valence_spin_splitting_meV": 0, "valence_spin_splitting_coefficient_α_eV_Å": 0.06, "conduction_spin_splitting_meV": 50, "conduction_spin_splitting_coefficient_α_eV_Å": 0.77}, "structure": {"cell": {"a": 8.051, "c": 11.714}, "sites": [["Ag", "9b", 0.1419, 0.8581, 0], ["Te", "3a", 0, 0, 0.6672], ["Se", "9b", 0.1572, 0.8428, 0.7752], ["Cl", "3a", 0, 0, 0.3222]], "relaxed_in": "r²SCAN+rVV10", "starting_structure": "a calculated one, made by putting other elements into a structure from the Materials Project or the Crystallography Open Database and relaxing it with the learned potential PET-OMat"}, "ground_state": {"method": "r²SCAN+rVV10", "program": "dft", "energy_above_hull_meV_per_atom": 32, "magnetic_order": "none"}, "notes_on_the_results": {"notes": ["Without the coupling, neither edge is a threefold level that lies clear of the other bands, so no split-off energy is given.", "Spins at the valence edge: the band's two branches lie within 1 meV of each other. Near the zone-boundary point k = (0, 0, 1.5) they part by 2αk, with a linear coefficient α of 0.06 eV Å across [0 0 1] and next to nothing along it. The spins circle round the point at right angles to k, in Rashba's pattern. Their component along any one axis makes up at most 50% of their squared length, with each direction of k weighted by its splitting squared. Rashba's pattern makes up 100% of the spins' squared length, with the same weights.", "Spins at the conduction edge: the band's two branches lie 50 meV apart. The edge lies 0.032 Å⁻¹ from Γ, where time reversal makes them meet, and 12 meV lower than the band there. Near Γ they part by 2αk, with a linear coefficient α of 0.77 eV Å across [0 0 1] and next to nothing along it. The spins circle round the point at right angles to k, in Rashba's pattern. Their component along any one axis makes up at most 50% of their squared length, with each direction of k weighted by its splitting squared. Rashba's pattern makes up 100% of the spins' squared length, with the same weights."]}, "run_times": {"this_property": ["r²SCAN single point, 2 runs (8 atoms): 12 s (50 k-points) and 22 s (196 k-points) on 4 vCPUs (Intel Xeon).", "r²SCAN single point with band energies, 2 runs (8 atoms, 50 k-points): 16 s (bands at 14 k-points) and 20 s (bands at 35 k-points) on 4 vCPUs (Intel Xeon).", "r²SCAN+SOC single point with band energies (8 atoms, 50 k-points, with a search for the band edges over many further k-points): 17 s on 16 vCPUs (AMD EPYC).", "Together these used 9.2 vCPU-minutes."]}}